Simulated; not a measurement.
{"fragment": "SiH3SiH2", "formula": "Si2H5", "covered_by": "(CH3)3CN*, 4 in the cell, or 2.4 a nm²", "face": "tetragonal MoSi₂(112)", "about": "Part of a network of reactions for the thermal atomic layer deposition of MoSi2 on itself. The slab was cut from the crystal at rev-vdW-DF2's lattice (a = 3.215, c = 7.867 Å), and is 8.3 Å thick, with its lowest 57% of atoms held and Si outermost. In rev-vdW-DF2 it had the lowest surface energy of 19 endings of 9 low-index faces that aren't polar, each in its smallest cell, at chemical potentials midway between those of the film's equilibria with its two neighbouring solids. In rev-vdW-DF2's tests of this slab with Cl, CO and an adatom, a finer k-mesh than the energies' moved an energy of adsorption by up to 0.02 eV (1.8%), a wider cell (where the site was the same) by 0.03 eV (2.3%), and more held layers by 0.09 eV (7.4%), where the percentages are of those energies' mean size. Its outer atoms shift off their symmetric places, in patterns that lie within 0.02 eV a cell of one another. The film is taken to be this form of the crystal, though it may grow in another, or be amorphous.", "method": "Plane-wave PAW DFT in our DFT code. rev-vdW-DF2 made the structures and vibrations, from starts that learned potentials proposed, and r²SCAN+rVV10, optB88-vdW and RPBE are single points on those structures. optB88-vdW is close kin to rev-vdW-DF2, so their agreement shows little. RPBE has no dispersion, so it binds large fragments too weakly, to the slab and to each other. A star marks what is adsorbed. Energies are electronic, with no zero-point energy unless they say so. PET-MAD ran with D3 dispersion. The slab is Mo32Si80, with its lowest 64 atoms held, in a cell of 1.65 nm² by 27.5 Å, with a dipole correction. Its k-mesh is 2×2 shifted for structures and 2×2 shifted for energies, which are extrapolated from a Gaussian smearing of 0.2 eV. Each energy had a search for lower electronic states. rev-vdW-DF2's also tested for a magnet, and the other methods have spin only where it found one. In a bond or a structure the slab's atoms are marked (s) and the layer's (l), and z is from the slab's highest atom under the layer alone. Atoms count as bonded within 1.22 times the sum of their covalent radii plus 0.1 Å, and hollows of different stacking aren't told apart. Wavenumbers are with the slab held still, so by the reduced mass the stretch of a bond to one of its atoms is too low, by up to about half where that atom is much the lighter. The layer is held still too, so the stretch of a heavy atom's bond to one of its light atoms can be several times too low. The layer's copies are spectators, and whatever the equation names is added to them. Every structure has that same count, which stay whole on the slab but are arranged anew, and its energy is taken against the layer alone, as its own search arranged it, which needn't be the lowest way. What is added can squeeze the spectators into the rest of a small cell, which can cost more than on a wide face at this coverage. Only a metal atom that is added, bare or in a complex, may bond to spectators, and not if one of its ligands is their like. Any other bond to one counts as another species, and so as another step. Whether such a layer would form, or last at a process's temperature, isn't tested here.", "the_layer_alone_in_rev-vdW-DF2": {"copies_by_their_bonds": {"N to 1 Mo and 2 Si": 4}}, "known_errors": ["Against 9 binding energies of H, O and small molecules on Ru, Rh and Ir, derived from measurements, the mean absolute error was 0.33 eV (29% of the mean size) in rev-vdW-DF2, 0.49 (43%) in r²SCAN+rVV10, 0.33 (29%) in optB88-vdW and 0.29 (25%) in RPBE. In rev-vdW-DF2, all of them were too strong. RPBE's error is mostly that of NH₃ and two alkanes, which it binds too weakly or not at all. In rev-vdW-DF2, 7 differences between them of over 0.2 eV (0.61 on average) were 25% off, and 100% had the right sign. So rev-vdW-DF2 missed our pass mark (0.2 eV and 25%, with differences under 50% off and 85% right in sign). Trends between faces are barely tested. No measured case had a halogen, a precursor or a large ligand, or was on Mo or a compound.", "That check is of clean faces. Among spectators only two values were checked, water's binding among O on Ru and CO's barrier to burning among O on Rh (with 0.44 of a layer, against the measured 0.5), and the mean absolute error was 0.18 eV (20% of the mean size) in rev-vdW-DF2, 0.33 (37%) in r²SCAN+rVV10, 0.18 (21%) in optB88-vdW and 0.27 (30%) in RPBE. These are too few for a pass.", "A lower arrangement may exist. A fragment that is no step's reactant has seldom had such a start.", "Of 161 random states and tops on covered faces, a search twice as long from another seed found one lower by over 0.1 eV for 29 (18%), by 1.12 eV at most, and only a higher one for 25. It found one for 1 of the 2 that had none.", "In 14 random cases with no spin in the narrower cells, VASP's r²SCAN+rVV10 gave the saddles' heights over their two ends within 0.008 eV of this program's on average (1.0% of their mean size), and 0.04 eV at worst."], "search": "The learned potential PET-MAD relaxed 72 starts, and then 32 changes to the lowest. Some were set aside, as it broke up (1 start). Another learned potential relaxed the lowest again. DFT relaxed 3 of the proposed structures.", "reaction": "2 SiH4(g) → SiH3SiH2* + 1.5 H2(g)", "its_energy_eV": {"covered": {"rev-vdW-DF2": -0.42, "r²SCAN+rVV10": -0.46, "optB88-vdW": -0.49, "RPBE": 0.63, "range": "1.12 eV, 224% of their mean size (0.07 eV without RPBE)", "signs": "differ, but only by RPBE's"}, "clean": {"rev-vdW-DF2": -0.91, "r²SCAN+rVV10": -0.96, "optB88-vdW": -0.94, "RPBE": -0.37}}, "rise_from_the_clean_face_eV": {"rev-vdW-DF2": 0.49, "r²SCAN+rVV10": 0.5, "optB88-vdW": 0.45, "RPBE": 0.99, "range": "0.54 eV, 89% of their mean size (0.05 eV without RPBE)", "signs": "agree"}, "in_rev-vdW-DF2": {"bonded": "Si to 1 Si", "bonded_on_the_clean_face": "Si to 1 Si", "bonds_to_the_slab_Å": {"Si1–Si(s)": [2.44]}, "own_bonds_Å": {"Si1–H2": 1.51, "Si1–H3": 1.5, "Si1–Si4": 2.37, "Si4–H5": 1.5, "Si4–H6": 1.49, "Si4–H7": 1.5}, "bader_charge_e": -0.13, "bader_charges_e": {"Si1": 1.27, "H2": -0.64, "H3": -0.64, "Si4": 1.84, "H5": -0.66, "H6": -0.66, "H7": -0.65}, "work_function_eV": {"the_layer_alone": 3.35, "with_it": 3.6}, "wavenumbers_cm-1": "67 78 125 143 159 222 394 414 482 504 656 694 858 899 917 928 2051 2116 2126 2133 2151", "to_the_nearest_spectators_Å": ["H3–H(l) 2.48", "Si1–H(l) 2.67", "Si1–H(l) 2.89"], "structure_Å": "Si1 0.00 0.00 2.38; H2 1.14 -0.99 2.37; H3 0.67 1.34 2.34; Si4 -0.75 -0.17 4.63; H5 -0.60 -1.56 5.16; H6 -2.16 0.24 4.90; H7 0.14 0.71 5.46; Si(s) -1.07 -0.21 0.20; H(l) 3.08 1.92 2.21; H(l) -0.58 -2.50 1.66; H(l) -2.58 1.30 2.40"}, "notes": ["Some of the clean face's values are from a cell of another width."], "run_times": ["a search for a fragment's layers with the learned potential PET-MAD (224 atoms): 6,146 s on 16 vCPUs (AMD EPYC).", "anneals by molecular dynamics, and relaxations with a learned potential, and not DFT (168 atoms): 145 s on one shared H100.", "relaxations with a learned potential, and not DFT, 2 runs (168 to 175 atoms): 1 to 2 s each on one shared H100.", "rev-vdW-DF2 relaxation of a slab in our DFT code, 5 runs (168 to 175 atoms): 158 to 1,311 s each on 16 vCPUs (AMD EPYC, Intel Xeon).", "rev-vdW-DF2 single point on a slab in our DFT code, with a search for lower electronic states, 3 runs (168 to 175 atoms): 53 to 503 s each on 16 vCPUs (AMD EPYC, Intel Xeon).", "a search for a fragment's poses with the learned potential PET-MAD (119 atoms): 197 s on 16 vCPUs (Intel Xeon).", "a search for a fragment's poses among spectators with the learned potential PET-MAD (175 atoms): 685 s on 16 vCPUs (AMD EPYC).", "r²SCAN+rVV10 single point on a slab in our DFT code, with a search for lower electronic states, 2 runs (168 to 175 atoms): 156 to 237 s each on 16 vCPUs (AMD EPYC, Intel Xeon).", "optB88-vdW single point on a slab in our DFT code, with a search for lower electronic states, 2 runs (168 to 175 atoms): 53 to 99 s each on 16 vCPUs (AMD EPYC, Intel Xeon).", "RPBE single point on a slab in our DFT code, with a search for lower electronic states, 2 runs (168 to 175 atoms): 35 to 41 s each on 16 vCPUs (AMD EPYC).", "rev-vdW-DF2 force constants of an adsorbate by finite differences in our DFT code, 2 runs (175 atoms): 610 to 810 s each on 16 vCPUs (Intel Xeon)."]}